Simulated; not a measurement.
{"formula": "CuCrS2", "space_group": "R3m", "property": "electric field gradients and quadrupole couplings", "method": {"name": "r²SCAN", "program": "dft", "known_error": "In our tests on 74 crystals, none a known magnet or with a U, 83 quadrupole couplings lay typically 10% from the measured ones, but small ones can be far off, and in four salts with nearly degenerate d orbitals Fe's Mössbauer splittings were mostly 1.6 to 3 times too large."}, "notes": ["The gradients are for atoms at rest. Vzz is the tensor's principal value of largest size. A coupling is the size of eQVzz/h, for the isotope's tabulated quadrupole moment Q (Stone, IAEA, INDC(NDS)-0833, 2021). A site's number counts its element's sites in the structure's order.", "The gradients are those of the magnetic state, whose order, uneven filling of the orbitals or slight distortion can give a site a gradient or an asymmetry that the structure's symmetry forbids. Where it makes a site's atoms differ, the largest is given. An NQR line leaves out the hyperfine field of that order, which would split it.", "The remaining notes are on the crystal's structure and ground state.", "r²SCAN can choose the wrong magnetic order, or give one to a crystal that really has none."], "caution": "The crystal's structure or ground state is in some doubt; see the notes after the results.", "values": {"sites": {"Cu": {"Vzz_1e21_V_per_m2": -4.41, "asymmetry": 0.0, "Vzz_axis": "along c (towards a neighbouring S)", "isotope": "63Cu", "quadrupole_coupling_size_MHz": 23.5, "highest_NQR_line_MHz": 11.7}, "Cr": {"Vzz_1e21_V_per_m2": 0.058, "asymmetry": 0.0, "isotope": "53Cr", "quadrupole_coupling_size_MHz": 0.21, "highest_NQR_line_MHz": 0.105}, "S1": {"Vzz_1e21_V_per_m2": -0.69, "asymmetry": 0.0, "isotope": "33S", "quadrupole_coupling_size_MHz": 1.16, "highest_NQR_line_MHz": 0.578}, "S2": {"Vzz_1e21_V_per_m2": 0.94, "asymmetry": 0.0, "isotope": "33S", "quadrupole_coupling_size_MHz": 1.58, "highest_NQR_line_MHz": 0.788}}}, "structure": {"cell": {"a": 3.513, "c": 18.343}, "sites": [["Cu", "3a", 0, 0, 0], ["Cr", "3a", 0, 0, 0.1466], ["S", "3a", 0, 0, 0.4007], ["S", "3a", 0, 0, 0.8807]], "relaxed_in": "r²SCAN", "starting_structure": "a measured one from the Crystallography Open Database"}, "ground_state": {"method": "r²SCAN", "program": "dft", "energy_above_hull_meV_per_atom": 10, "magnetic_order": "antiferromagnetic"}, "notes_on_the_results": {"notes": ["By Löwdin's projections, Cu's d orbitals hold 9.78 electrons, and dxy + dx²−y² − (dxz + dyz)/2 − dz² is +0.05, with z along the axis of Vzz. These counts move charge from anions to cations, so they compare only between sites with like neighbours, and to about 0.03 electron. A positive imbalance makes Vzz more positive, but uneven p orbitals, which aren't counted, often outweigh it.", "The remaining notes are on the crystal's structure and ground state.", "Learned potentials relaxed some other structures of this formula and put them higher, and DFT didn't calculate them, so one may still be lower.", "Without a U, the gap in r²SCAN of a compound with moments on an open d shell can be several times too narrow."]}, "run_times": {"this_property": ["r²SCAN single point with electric field gradients (8 atoms, 800 k-points, spin-polarised): 28 s on 16 vCPUs (Intel Xeon).", "r²SCAN single point (8 atoms, 800 k-points, spin-polarised): 34 s on 16 vCPUs (Intel Xeon).", "Together these used 17 vCPU-minutes."]}}